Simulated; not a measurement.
{"formula": "Ba3S4Br2", "space_group": "C2/c", "property": "spin–orbit splittings at the band edges", "method": {"name": "r²SCAN with spin–orbit coupling", "program": "dft", "known_error": "In our tests on 11 semiconductors with no atom heavier than tellurium, r²SCAN's split-off energies were typically 5% under the measured ones (in Carrier and Wei, arXiv:cond-mat/0403409), while its gaps are usually too narrow, and its spin splittings have had only one test against measurement (Sakano et al., arXiv:1205.3005)."}, "notes": ["The bands, and so the gap, were made self-consistent with spin–orbit coupling, with no atom moved.", "The crystal has an inversion, which with time reversal keeps every level twofold, so no band's spins are split.", "Coordinates of k are in the reciprocal axes of the conventional cell.", "The remaining notes are on the crystal's structure and ground state.", "The gap in r²SCAN+rVV10 is typically 20 to 30% too narrow, by our tests."], "structure": {"cell": {"a": 14.488, "b": 9.805, "c": 8.056, "beta": 103.44}, "sites": [["Ba", "4e", 0, 0.1605, 0.25], ["Ba", "8f", 0.1722, 0.3998, 0.7542], ["S", "8f", 0.0341, 0.405, 0.0035], ["S", "8f", 0.1997, 0.293, 0.3982], ["Br", "8f", 0.1312, 0.0974, 0.9358]], "relaxed_in": "r²SCAN+rVV10", "starting_structure": "a guess, made by putting other elements into another crystal's structure, and relaxing or resizing it with learned potentials"}, "values": {"r²SCAN_gap_without_the_coupling_eV": 2.54, "r²SCAN_gap_with_the_coupling_eV": 2.54, "valence_top_at": "Γ", "conduction_bottom_at": "zone-boundary point k = (0.5, 0.5, −0.5)", "valence_spin_splitting_meV": 0, "valence_spin_splitting_coefficient_α_eV_Å": 0, "conduction_spin_splitting_meV": 0, "conduction_spin_splitting_coefficient_α_eV_Å": 0}, "ground_state": {"method": "r²SCAN+rVV10", "program": "dft", "energy_above_hull_meV_per_atom": 7, "magnetic_order": "none"}, "notes_on_the_results": {"notes": ["Without the coupling, neither edge is a threefold level that lies clear of the other bands, so no split-off energy is given."]}, "run_times": {"this_property": ["r²SCAN single point (18 atoms, 24 k-points): 9 s on 4 vCPUs (Intel Xeon).", "r²SCAN single point (18 atoms, 72 k-points): 17 s on 16 vCPUs (Intel Xeon).", "r²SCAN single point with band energies, 2 runs (18 atoms, 24 k-points): 11 s (bands at 68 k-points) and 19 s (bands at 49 k-points) on 16 vCPUs.", "r²SCAN+SOC single point with band energies (18 atoms, 24 k-points, with a search for the band edges over many further k-points): 44 s on 16 vCPUs (Intel Xeon).", "Together these used 25 vCPU-minutes."]}}